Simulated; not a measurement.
{"formula": "Ni3InSnS2", "space_group": "R-3m", "property": "Bader charges", "method": {"name": "r²SCAN, with Bader's analysis of the density", "program": "our DFT code", "known_error": "In our tests on over 100 crystals, our DFT code's and VASP's mean charges of an element differed by 0.01 e in the median, and by about 0.3 e at most, in perchlorates, where our DFT code's match a calculation with all the electrons."}, "notes": ["A Bader charge is not an oxidation state: in a salt it's usually smaller, and in an alloy it also counts how the atoms share the space.", "Our own script averages the atoms' charges, and gives any maximum of the density on a bond between two like atoms of a non-metal or metalloid to those atoms.", "Electrons between the atoms, as in an electride, count as an atom's unless the density has a maximum there.", "The values leave out spin–orbit coupling."], "caution": "The crystal's structure or ground state is in some doubt; see the notes after the results.", "structure": {"cell": {"a": 5.454, "c": 13.213}, "sites": [["Ni", "9d", 0.5, 0, 0.5], ["In", "3b", 0, 0, 0.5], ["Sn", "3a", 0, 0, 0], ["S", "6c", 0, 0, 0.278]], "relaxed_in": "r²SCAN", "starting_structure": "a calculated one from the Open Quantum Materials Database"}, "values": {"mean_charges_e": {"Ni": 0.06, "In": 0.67, "Sn": 0.66, "S": -0.76}, "mean_basin_volumes_Å3": {"Ni": 12.1, "In": 18.4, "Sn": 20.0, "S": 19.3}}, "ground_state": {"method": "r²SCAN", "program": "our DFT code", "energy_above_hull_meV_per_atom": 26, "magnetic_order": "ferromagnetic", "kind_of_order_is_decided_in_this_method": false}, "notes_on_the_results": {"notes": ["The remaining notes are on the crystal's structure and ground state.", "The crystal lies 26 meV per atom above another structure of this formula, one from OQMD in space group R-3m too but with its atoms arranged differently.", "The magnetic order is undecided, since the lowest states are too close to rank with confidence. DFT often gives a metal weak moments that the real one lacks, so this one's may not be real."]}, "run_times": {"this_property": ["Our DFT code, r²SCAN single point with Bader charges (7 atoms, 9×9×9 k-mesh, spin-polarised): 89 s on 4 vCPUs (AMD EPYC)."]}}